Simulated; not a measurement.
{"property": "cleavage", "host": "NiSi2", "host_structure": "fluorite-type", "plane": "(1 0 0)", "series": ["The cleavage of fluorite-type NiSi2", "The cleavage of fluorite-type crystals on (1 0 0)"], "definition": "The work of separation is the energy to part the crystal at a cut, per unit area, and so is the sum of the two new faces' energies. The rigid one moves the two sides apart with no atom relaxed, and the traction is its slope with the opening. The cut is the one with the lowest relaxed work that was found in the plane's own cell, and the lowest work also counts any wider cell that was searched. Griffith's toughness is the stress intensity at which a sharp mode-I crack on this plane releases the lowest work, by anisotropic elasticity in plane strain. It is given as a range over the directions of the crack's front. It leaves out lattice trapping and plastic flow, so a ductile metal's real toughness is far higher. The z axis is the plane's normal, so a slab's upper face is (1 0 0).", "method": "r²SCAN in VASP 6.6.1 (a patched build), on 18 atoms that are 16.2 Å thick, in a cell of 3.81 × 3.81 Å, with about 12.5 Å of vacuum once they're apart. The learned potential PET-MAD ranked 2 cuts of the plane's own cell, and searched the lowest for other forms, in 90 relaxations from shakes and bursts of heat. It searched 2 doubled cells likewise, for reconstructions and stepped cuts, in 664 more. r²SCAN then relaxed the starts that are listed, and every value and structure here is DFT's. No atom was added or removed, and a reconstruction of a longer period would be missed. Proposed forms in which a layer peels off were left out, since in a metastable crystal they begin another phase. So were clean faces on which the search's heat or hard shakes had put an atom on another element's site, or sunk one metal below another, which takes diffusion. The slab's middle, with 6 of its atoms, was held as in the crystal. The rest was relaxed on 64 k-points, and the energy is on 162 k-points, with Methfessel–Paxton smearing of 0.2 eV and, where its faces differ, a dipole correction. A relaxation had that only if the slab has a gap and its two vacuum levels differ by over 1 eV. The closed cell has the same points in the plane, and its cut was opened by lengthening its third vector, with fewer points along that as it opens, which can move the curve's tail by up to 3% of the work. All values are from plane waves to 600 eV and the PAW datasets Ni_sv_GW and Si. Stresses were corrected for the basis's Pulay stress. Moments, parallel on each face, were tried on any d elements among the atoms that lose bonds. A magnetic state is given if it's over 4 meV lower, so where moments are just setting in, a traction can be too high by a few per cent of the peak. PBEsol, RPBE and r²SCAN+rVV10 repeated the key energies, and the traction at r²SCAN's peak, as single points on its structures, strained to their own lattices, but for r²SCAN+rVV10, which is on r²SCAN's. The other functionals had the starting moments of r²SCAN's magnetic states, and tried no others. Bader's charges are from critic2. Neighbours are listed out to 2.84 Å, or to 1.22 times the nearest one's distance if that is more, and gaps are those on the k-mesh. There is no spin–orbit coupling, zero-point motion or temperature.", "known_errors": "The main method missed its check against published measurements, most of them taken from abstracts or at second hand: Griffith's toughness was off by 64% (1.3 MPa√m) at the median of 12 measured planes of metallic crystals, and too low in 9, as plastic flow adds to the real one, and the order was right in 60% of the pairs whose measurements differ by over 30%. The plane of lowest toughness was one that is seen to cleave most readily in 36 of 47 crystals. In a sample of planes, a finer k-mesh or a thicker slab moved the work by under 1%, but by 3% where a face reconstructs deeply. Single points in a second code, our DFT code, on the same structures gave most works within 2%, and all within about 4%. With dispersion a slab still attracts its images: twice the vacuum raised such functionals' works by up to 0.013 J/m², which is 3% of a layered crystal's. A harder search of the wider cells was then added wherever a wider form competes, except in metallic elements, but such a plane may have a still lower one. The traction is that of the cut of the lowest rigid work, and on the learned potential another cut's peak is over 10% lower in 4% of planes.", "rigid_work_of_separation_J_per_m2": {"r2SCAN": 3.94, "PBEsol": 4.02, "RPBE": 3.11, "r2SCAN+rVV10": 4.42}, "relaxed_work_of_separation_J_per_m2": {"r2SCAN": 3.5, "PBEsol": 3.62, "RPBE": 2.77, "r2SCAN+rVV10": 3.97}, "relaxed_work_of_separation_in_a_wider_cell_J_per_m2": {"r2SCAN": 2.98, "PBEsol": 3.17, "RPBE": 2.32, "r2SCAN+rVV10": 3.47}, "agreement_on_the_lowest_work": "The methods span 1.15 J/m², or 39% of their mean size.", "peak_traction_GPa": {"r2SCAN": 26.6, "PBEsol": 26.1, "RPBE": 21.6, "r2SCAN+rVV10": 27.6}, "agreement_on_the_traction": "The methods span 6 GPa, or 24% of their mean size.", "opening_at_the_peak_r2SCAN_ang": 0.53, "Griffith_toughness_r2SCAN_MPa_sqrt_m": [0.7, 0.75], "stiffness_along_the_normal_r2SCAN_GPa": 205, "cut": {"bonds_broken_in_the_cell": "4 Ni–Si of 2.33 Å, 2 Si–Si of 2.69 Å", "outermost_atoms": "2 Si on the upper face and 1 Ni on the lower", "gap_between_its_atomic_planes_ang": 1.35, "bonds_broken_per_nm2": 41.4, "rigid_work_per_broken_bond_r2SCAN_eV": 0.59}, "perfect_crystal_r2SCAN": {"space_group": "Fm-3m (225)", "conventional_cell_to_which_the_indices_refer": {"a_ang": 5.384}, "atoms": [{"element": "Ni", "neighbours_ang": "8 Si at 2.331", "bader_charge_e": -1.01}, {"element": "Si", "neighbours_ang": "4 Ni at 2.331, 6 Si at 2.692", "bader_charge_e": 0.51}]}, "rigid_opening_r2SCAN": {"columns": ["opening_ang", "energy_J_per_m2", "traction_GPa"], "rows": ["0 | 0.0 | -0.13", "0.15 | 0.114 | 14.1", "0.3 | 0.392 | 22.2", "0.45 | 0.757 | 26.0", "0.53 | 0.969 | 26.6", "0.6 | 1.155 | 26.1", "0.8 | 1.644 | 22.4", "1.05 | 2.166 | 18.3", "1.4 | 2.723 | 13.7", "1.9 | 3.269 | 8.27", "2.6 | 3.67 | 3.54", "3.6 | 3.87 | 0.95", "apart | 3.944 | –"]}, "starts_on_the_coarser_mesh_r2SCAN": [{"start": "the rigid cut", "work_J_per_m2": 3.5, "ended": "as the one given"}, {"start": "the rigid cut", "cut": {"bonds_broken_in_the_cell": "4 Ni–Si of 2.33 Å, 6 Si–Si of 2.69 Å", "outermost_atoms": "1 Si on both faces", "shape": "it shares one atomic plane's atoms between the sides"}, "work_J_per_m2": 4.31}, {"start": "a shake of the best", "work_J_per_m2": 3.5}, {"start": "the potential's lowest", "cells": 2, "cut": "another, which is stepped", "work_J_per_m2": 2.98, "ended": "as the one given"}, {"start": "the potential's lowest", "cells": 2, "work_J_per_m2": 3.39}], "relaxed_slab_r2SCAN": {"work_function_eV": {"upper_face": 4.89, "lower_face": 4.16}, "outermost_atoms_of_the_upper_face": [{"element": "Si", "depth_ang": 0.0, "moved_outwards_ang": 0.03, "moved_sideways_ang": 0.0, "neighbours_ang": "2 Ni at 2.429, 4 Si at 2.692, 1 Si at 2.748", "bader_charge_e": 0.16}, {"element": "Ni", "depth_ang": 1.51, "moved_outwards_ang": -0.13, "moved_sideways_ang": 0.0, "neighbours_ang": "4 Si at 2.271, 4 Si at 2.429", "bader_charge_e": -0.97}], "outermost_atoms_of_the_lower_face": [{"element": "Ni", "depth_ang": 0.0, "moved_outwards_ang": -0.2, "moved_sideways_ang": 0.0, "neighbours_ang": "4 Si at 2.207", "bader_charge_e": -0.77}, {"element": "Si", "depth_ang": 1.12, "moved_outwards_ang": 0.02, "moved_sideways_ang": 0.0, "neighbours_ang": "2 Ni at 2.207, 2 Ni at 2.397, 4 Si at 2.692, 1 Si at 2.721", "bader_charge_e": 0.63}], "structure": {"cell_ang": [[3.807, 0.0, 0.0], [0.0, 3.807, 0.0], [0.0, 0.0, 27.3]], "atoms_ang": ["Ni 1.903 1.903 6.453", "Si 0.000 1.903 7.570", "Si -5.710 0.000 7.570", "Ni 3.807 3.807 9.027", "Si 1.903 3.807 10.291", "Si -3.807 1.903 10.291", "Ni 5.710 5.710 11.634", "Si 3.807 5.710 12.980", "Si -1.903 3.807 12.980", "Ni 7.614 7.614 14.326", "Si 5.710 7.614 15.671", "Si 0.000 5.710 15.671", "Ni 9.517 9.517 16.981", "Si 7.614 9.517 18.338", "Si 1.903 7.614 18.338", "Ni 11.420 11.420 19.577", "Si 9.517 11.420 21.086", "Si 3.807 9.517 21.086"]}}, "slab_in_the_wider_cell_r2SCAN": {"cell": "5.38 × 5.38 Å", "sort": "a stepped cut, which shares the atoms otherwise between the sides", "work_function_eV": 4.79, "outermost_atoms_of_either_face": [{"element": "Ni", "depth_ang": 0.0, "neighbours_ang": "4 Si at 2.218", "bader_charge_e": -0.57}, {"element": "Si", "depth_ang": 0.89, "neighbours_ang": "1 Ni at 2.218, 2 Ni at 2.432, 2 Si at 2.509, 1 Si at 2.756", "bader_charge_e": 0.3}, {"element": "Ni", "depth_ang": 2.39, "neighbours_ang": "4 Si at 2.274, 4 Si at 2.432", "bader_charge_e": -0.93}], "structure": {"cell_ang": [[3.807, -3.807, 0.0], [3.807, 3.807, 0.0], [0.0, 0.0, 28.7]], "atoms_ang": ["Ni -1.905 -1.904 6.672", "Ni -0.002 -3.807 9.067", "Si -3.938 -1.904 7.559", "Si -5.712 -0.130 7.559", "Si 0.127 -1.904 7.559", "Si -1.905 0.129 7.559", "Ni -3.809 -3.807 9.067", "Ni -1.905 -5.711 11.649", "Si -5.712 -3.827 10.311", "Si -7.636 -1.904 10.311", "Si -1.905 -3.787 10.311", "Si -3.789 -1.904 10.311", "Ni -5.712 -5.711 11.692", "Ni -3.809 -7.614 14.326", "Si -7.616 -5.711 12.980", "Si -9.519 -3.807 12.980", "Si -3.809 -5.711 12.980", "Si -5.712 -3.807 12.980", "Ni -7.616 -7.614 14.326", "Ni -5.712 -9.518 16.959", "Si -9.519 -7.614 15.672", "Si -11.422 -5.711 15.672", "Si -5.712 -7.614 15.672", "Si -7.616 -5.711 15.672", "Ni -9.519 -9.518 17.003", "Ni -7.616 -11.421 19.584", "Si -11.442 -9.518 18.340", "Si -13.326 -7.634 18.340", "Si -7.596 -9.518 18.340", "Si -9.519 -7.594 18.340", "Ni -11.422 -11.421 19.584", "Ni -9.519 -13.325 21.979", "Si -13.326 -11.550 21.093", "Si -15.358 -9.518 21.093", "Si -9.519 -11.292 21.093", "Si -11.293 -9.518 21.093"]}}, "run_times": ["r²SCAN relaxation of the crystal, in VASP (3 atoms): 333 s on 16 vCPUs (AMD EPYC).", "a search of cuts and their faces on the learned potential PET-MAD (18 atoms): 206 s on 16 vCPUs (Intel Xeon).", "r²SCAN relaxation of a slab, in VASP, 2 runs (18 atoms): 770 to 1,314 s each on 16 vCPUs (AMD EPYC, Intel Xeon).", "r²SCAN trial of moments, in VASP (18 atoms): 469 s on 16 vCPUs (AMD EPYC).", "r²SCAN relaxation of a slab, from a shake, in VASP (18 atoms): 3,550 s on 16 vCPUs (Intel Xeon).", "r²SCAN single point of a slab, in VASP, 4 runs (18 atoms): 301 to 1,145 s each on 16 vCPUs (AMD EPYC, Intel Xeon).", "r²SCAN single point of the closed cell, in VASP (18 atoms): 345 s on 16 vCPUs (AMD EPYC).", "r²SCAN single point of a partly opened cut, in VASP, 11 runs (18 atoms): 380 to 819 s each on 16 vCPUs (AMD EPYC, Intel Xeon).", "PBEsol relaxation of the crystal, in VASP (3 atoms): 32 s on 16 vCPUs (AMD EPYC).", "PBEsol single point of the closed cell, in VASP (18 atoms): 336 s on 16 vCPUs (AMD EPYC).", "PBEsol single point of a slab, in VASP, 2 runs (18 atoms): 280 to 432 s each on 16 vCPUs (AMD EPYC, Intel Xeon).", "PBEsol single point of a partly opened cut, in VASP (18 atoms): 268 s on 16 vCPUs (AMD EPYC).", "RPBE relaxation of the crystal, in VASP (3 atoms): 24 s on 16 vCPUs (AMD EPYC).", "RPBE single point of the closed cell, in VASP (18 atoms): 228 s on 16 vCPUs (AMD EPYC).", "RPBE single point of a slab, in VASP, 2 runs (18 atoms): 475 to 638 s each on 16 vCPUs (AMD EPYC, Intel Xeon).", "RPBE single point of a partly opened cut, in VASP (18 atoms): 309 s on 16 vCPUs (AMD EPYC).", "r²SCAN+rVV10 single point of the closed cell, in VASP (18 atoms): 400 s on 16 vCPUs (Intel Xeon).", "r²SCAN+rVV10 single point of a slab, in VASP, 2 runs (18 atoms): 749 to 865 s each on 16 vCPUs (AMD EPYC, Intel Xeon).", "r²SCAN+rVV10 single point of a partly opened cut, in VASP (18 atoms): 566 s on 16 vCPUs (AMD EPYC).", "a search of faces in a wider cell on the learned potential PET-MAD, 6 runs (36 atoms): 377 to 1,041 s each on 16 vCPUs (AMD EPYC, Intel Xeon).", "r²SCAN relaxation of a slab, in VASP, 5 runs (36 atoms): 561 to 6,041 s each on 32 vCPUs (AMD EPYC, Intel Xeon).", "r²SCAN trial of moments, in VASP (36 atoms): 1,957 s on 32 vCPUs (Intel Xeon).", "r²SCAN single point of a slab, in VASP, 2 runs (36 atoms): 1,062 to 1,511 s each on 32 vCPUs (AMD EPYC).", "PBEsol single point of a slab, in VASP, 2 runs (36 atoms): 568 to 1,079 s each on 32 vCPUs (AMD EPYC, Intel Xeon).", "RPBE single point of a slab, in VASP, 2 runs (36 atoms): 691 to 848 s each on 32 vCPUs (AMD EPYC).", "r²SCAN+rVV10 single point of a slab, in VASP, 2 runs (36 atoms): 873 to 1,732 s each on 32 vCPUs (AMD EPYC).", "r²SCAN phonons and stiffness of the unstrained crystal, in VASP (24 atoms): 1,979 s on 32 vCPUs (AMD EPYC)."]}